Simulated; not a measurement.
{"formula": "Y5IrAu4", "space_group": "P4/mmm", "property": "plasma frequency and Fermi velocity", "method": {"name": "r²SCAN", "program": "The DFT code and BoltzTraP2 26.3.1", "known_error": "In our tests on 28 metals, its plasma frequencies missed the measured ones by 13% in the median and were mostly too high, most of all in the magnets Fe and FeSn, at 1.7 and 2.6 times the measured."}, "notes": ["BoltzTraP2 interpolated the bands from 588 irreducible k-points. The sums over the Fermi surface are at 300 K, without spin–orbit coupling. The plasma frequency is Drude's, unscreened. All electrons are taken to have one mean free path λ, which isn't calculated. Correlations that make electrons heavier are left out."], "structure": {"cell": {"a": 3.533, "c": 17.939}, "sites": [["Y", "1a", 0, 0, 0], ["Y", "2g", 0, 0, 0.2039], ["Y", "2g", 0, 0, 0.4082], ["Ir", "1d", 0.5, 0.5, 0.5], ["Au", "2h", 0.5, 0.5, 0.1007], ["Au", "2h", 0.5, 0.5, 0.3044]], "relaxed_in": "r²SCAN", "starting_structure": "a calculated one from the Alexandria database"}, "values": {"plasma_frequency_eV": 4.89, "rms_fermi_velocity_1e5_m_per_s": 6.04, "resistivity_times_mean_free_path_1e-16_ohm_m2": 13.1, "lowest_plasma_frequency_eV": 4.11, "highest_plasma_frequency_eV": 5.24, "resistivity_times_mean_free_path_along_best_axis_1e-16_ohm_m2": 11.2, "resistivity_times_mean_free_path_along_worst_axis_1e-16_ohm_m2": 19.3}, "ground_state": {"method": "r²SCAN", "program": "dft", "energy_above_hull_meV_per_atom": 35, "magnetic_order": "none"}, "notes_on_the_results": {"notes": ["The plasma frequency is 5.24 eV in the ab plane and 4.11 along c, with a root mean square of 4.89. On their own k-mesh, these sums have 0.56 states per eV and atom at the Fermi level.", "The resistivity times λ is 11.2 × 10⁻¹⁶ Ω m² in the ab plane and 19.3 along c, with a harmonic mean of 13.1."]}, "run_times": {"this_property": ["r²SCAN single point with band energies (10 atoms, 256 k-points, bands at 56 k-points): 23 s on 4 vCPUs (AMD EPYC).", "r²SCAN single point with band energies, 6 runs (10 atoms, 256 k-points): from 8 s (bands at 112 k-points) to 21 s (bands at 588 k-points) on 16 vCPUs (AMD EPYC), summing to 94 s.", "BoltzTraP2, band interpolation and Boltzmann transport, 4 runs (10 atoms): from 9 s (10 bands, 56 irreducible k-points) to 13 s (11 bands, 588 irreducible k-points) on 4 vCPUs (Intel Xeon), summing to 42 s.", "Together these used 29 vCPU-minutes."]}}